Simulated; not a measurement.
{"formula": "HoMoB4", "space_group": "Pbam", "property": "band gap", "method": {"name": "HSE06, without phonons or spin–orbit coupling", "program": "our DFT code", "known_error": "In our tests on six semiconductors with 4f electrons in the core, HSE06's gap was narrower than the measured one, mostly an edge of absorption, by 0.35 eV on average and by up to 0.6."}, "notes": ["HSE06's band edges were sought on its k-mesh, at points where the ground state's bands lie at or near their edges, and where its own levels pointed to a narrower gap. So a place that symmetry doesn't fix is usually taken from those bands, and is only rough.", "Real 4f levels can lie within the gap, and absorb light below it.", "Coordinates of k are in the reciprocal axes of the conventional cell.", "The remaining notes are on the crystal's structure and ground state.", "Ho is calculated as trivalent, with its 4f electrons held in the core, so their moment and levels are left out. Its PAW file is pslibrary's, regenerated with an added f projector that was set by agreement with VASP."], "structure": {"cell": {"a": 6.003, "b": 11.597, "c": 3.609}, "sites": [["Ho", "4g", 0.1274, 0.1494, 0], ["Mo", "4g", 0.129, 0.4168, 0], ["B", "4h", 0.0238, 0.6937, 0.5], ["B", "4h", 0.1142, 0.5476, 0.5], ["B", "4h", 0.1333, 0.9682, 0.5], ["B", "4h", 0.2132, 0.8139, 0.5]], "relaxed_in": "r²SCAN", "starting_structure": "a calculated one from the Materials Project"}, "values": {"band_gap_eV": 0.51, "gap_type": "indirect", "valence_top_at": "near k = (0.27, 0, 0)", "conduction_bottom_at": "near k = (0.38, 0, 0.1)", "least_direct_gap_eV": 0.63, "least_direct_gap_at": "near k = (0.3, 0, 0)"}, "ground_state": {"method": "r²SCAN", "program": "our DFT code", "energy_above_hull_meV_per_atom": 0, "band_gap_eV": 0.31, "magnetic_order_without_4f_moments": "none"}, "notes_on_the_results": {"notes": ["At their nearest, the two edges' k-points lie 0.21 Å⁻¹ apart."]}, "run_times": {"this_property": ["Our DFT code, HSE06 single point with band energies (24 atoms, 64 k-points, bands at 6 k-points): 5.1 min on 16 vCPUs (AMD EPYC)."]}}